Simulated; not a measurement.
{"series": "A free film of Hf0.5Zr0.5O2 with faces that come from the fluorite cube's {110}, 8 layers of cations thick, at its crystal's own lattice, with 3 × (NH3 taken up) on each face of the cell", "what_changes": "the phase and its face", "about": "These values are gathered from the members' own records, and the series may have further members that aren't given here. A pair of members is compared in the methods that have both. The methods disagree on it if two put it in opposite orders, each by more than any stated margin, and it's otherwise too close to tell if one is within that margin. Signs are counted likewise. A percentage is null where the mean size is within the margin. Agreement between methods doesn't show that they're right.", "quantities": [{"quantity": "the mean surface energy of its two faces, against free NH3 at 0 K, in J/m²", "methods_and_checks": ["Single points, in VASP unless another code is named, on r²SCAN+rVV10 structures that the learned potential PET-MAD searched, at 0 K with static nuclei. One-shot HSE06 is HSE06's energy and levels on r²SCAN+rVV10's orbitals, without self-consistency. r²SCAN+rVV10's adsorption energies of water, with no vibrations, against 10 heats measured on oxides' powders: 39% off on average (our mark is 25%), and 10 are too large in size; the changes between them are 59% off (mark 50%), and 26 of 33 go the right way. This missed our marks. r²SCAN+rVV10's adsorption energies of water and ammonia, with no vibrations, against 6 from thermal desorption off single faces of TiO2 and MgO: 24% off on average (our mark is 25%), and 5 are too large in size; the changes between them are 40% off (mark 50%), and 6 of 6 go the right way. This met our marks. r²SCAN+rVV10's surface energies with water, against 7 measured on powders: 62% off on average (our mark is 25%), and 0 are too large in size; the changes between them are 92% off (mark 50%), and 13 of 17 go the right way. This missed our marks. A search with twice the effort, from another seed, found a lower form, by over 0.02 J/m², in 3 of 34 films with an ending or moved ions that keep their phase. The largest gain was 0.09 J/m², or 8% of their mean surface energy. The records give the forms so found, but a film with no such start may have missed as much."], "members": [{"member": "monoclinic (P2₁/c), (-101)", "note": "The first empty level of the film lies so near the vacuum's that it may be a state of the vacuum. The bare film that its change counts from lies on another cut of the crystal, so that change includes rearranging the film from one cut to the other.", "r²SCAN+rVV10": 0.315, "r²SCAN": 0.316, "PBEsol": 0.236, "LDA": -0.035, "one-shot HSE06": 0.417}, {"member": "monoclinic (P2₁/c), (011)", "r²SCAN+rVV10": 0.331, "r²SCAN": 0.327, "PBEsol": 0.242, "LDA": -0.013, "one-shot HSE06": 0.413}, {"member": "monoclinic (P2₁/c), (110)", "note": "Some of its molecules are on no cation, and its levels depend on how those are turned, so they aren't compared.", "r²SCAN+rVV10": 0.344, "r²SCAN": 0.312, "PBEsol": 0.211, "LDA": 0.017, "one-shot HSE06": 0.342}, {"member": "polar orthorhombic (Pca2₁), (011)", "note": "A film that we count as having left this phase is 0.04 J/m² lower in r²SCAN+rVV10. Its faces have over 11 μC/cm² of uncancelled charge. The bare film that its change counts from is only metastable, 0.35 J/m² over one that has left the phase, in r²SCAN+rVV10. Some of its molecules are on no cation, and its levels depend on how those are turned, so they aren't compared."}, {"member": "polar orthorhombic (Pca2₁), (101)", "note": "A film that we count as having left this phase is 0.15 J/m² lower in r²SCAN+rVV10. Its faces have over 11 μC/cm² of uncancelled charge. Any faces with which it leaves its phase are passed over, so its faces needn't be those that it has at other thicknesses. The bare film that its change counts from is only metastable, 0.21 J/m² over one that has left the phase, in r²SCAN+rVV10. Some of its molecules are on no cation, and its levels depend on how those are turned, so they aren't compared."}, {"member": "polar orthorhombic (Pca2₁), (110)", "note": "Some of its molecules are on no cation, and its levels depend on how those are turned, so they aren't compared.", "r²SCAN+rVV10": 0.316, "r²SCAN": 0.283, "PBEsol": 0.187, "LDA": -0.031, "one-shot HSE06": 0.319}, {"member": "tetragonal (P4₂/nmc), (100)", "note": "The bare film that its change counts from is only metastable, 0.30 J/m² over one that has left the phase, in r²SCAN+rVV10. Some of its molecules are on no cation, and its levels depend on how those are turned, so they aren't compared.", "r²SCAN+rVV10": 0.35, "r²SCAN": 0.3, "PBEsol": 0.221, "LDA": 0.028, "one-shot HSE06": 0.348}, {"member": "tetragonal (P4₂/nmc), (112)", "note": "A film that we count as having left this phase is 0.33 J/m² lower in r²SCAN+rVV10. Any faces with which it leaves its phase are passed over, so its faces needn't be those that it has at other thicknesses. Some of its molecules are on no cation, and its levels depend on how those are turned, so they aren't compared.", "r²SCAN+rVV10": 0.49, "r²SCAN": 0.437, "PBEsol": 0.358, "LDA": 0.174, "one-shot HSE06": 0.47}], "agreement": {"margin": 0.02, "all methods": {"on_each_member's_sign": {"agree": 2, "disagree": 2, "too_close_to_tell": 2}, "on_each_pair's_order": {"agree": 6, "disagree": 4, "too_close_to_tell": 5}}, "r²SCAN against r²SCAN+rVV10": {"on_each_member's_sign": {"agree": 6, "disagree": 0}, "on_each_pair's_order": {"agree": 6, "disagree": 0, "too_close_to_tell": 9}, "mean_difference": -0.0285, "mean_absolute_difference_as_percent_of_the_mean_size": 8.1, "mean_absolute_difference_in_changes_between_members_as_percent_of_their_mean_size": 41.3}, "PBEsol against r²SCAN+rVV10": {"on_each_member's_sign": {"agree": 6, "disagree": 0}, "on_each_pair's_order": {"agree": 7, "disagree": 1, "too_close_to_tell": 7}, "mean_difference": -0.115, "mean_absolute_difference_as_percent_of_the_mean_size": 32.2, "mean_absolute_difference_in_changes_between_members_as_percent_of_their_mean_size": 40.3}, "LDA against r²SCAN+rVV10": {"on_each_member's_sign": {"agree": 2, "disagree": 2, "too_close_to_tell": 2}, "on_each_pair's_order": {"agree": 9, "disagree": 0, "too_close_to_tell": 6}, "mean_difference": -0.334, "mean_absolute_difference_as_percent_of_the_mean_size": 93.5, "mean_absolute_difference_in_changes_between_members_as_percent_of_their_mean_size": 26.5}, "one-shot HSE06 against r²SCAN+rVV10": {"on_each_member's_sign": {"agree": 6, "disagree": 0}, "on_each_pair's_order": {"agree": 7, "disagree": 2, "too_close_to_tell": 6}, "mean_difference": 0.0272, "mean_absolute_difference_as_percent_of_the_mean_size": 9.8, "mean_absolute_difference_in_changes_between_members_as_percent_of_their_mean_size": 87.6}}}, {"quantity": "the film's energy over the compound's usual crystal, against free NH3 at 0 K, in meV per cation", "methods_and_checks": ["Single points, in VASP unless another code is named, on r²SCAN+rVV10 structures that the learned potential PET-MAD searched, at 0 K with static nuclei. One-shot HSE06 is HSE06's energy and levels on r²SCAN+rVV10's orbitals, without self-consistency. r²SCAN+rVV10's adsorption energies of water, with no vibrations, against 10 heats measured on oxides' powders: 39% off on average (our mark is 25%), and 10 are too large in size; the changes between them are 59% off (mark 50%), and 26 of 33 go the right way. This missed our marks. r²SCAN+rVV10's adsorption energies of water and ammonia, with no vibrations, against 6 from thermal desorption off single faces of TiO2 and MgO: 24% off on average (our mark is 25%), and 5 are too large in size; the changes between them are 40% off (mark 50%), and 6 of 6 go the right way. This met our marks. r²SCAN+rVV10's surface energies with water, against 7 measured on powders: 62% off on average (our mark is 25%), and 0 are too large in size; the changes between them are 92% off (mark 50%), and 13 of 17 go the right way. This missed our marks. A search with twice the effort, from another seed, found a lower form, by over 0.02 J/m², in 3 of 34 films with an ending or moved ions that keep their phase. The largest gain was 0.09 J/m², or 8% of their mean surface energy. The records give the forms so found, but a film with no such start may have missed as much."], "members": [{"member": "monoclinic (P2₁/c), (-101)", "note": "The first empty level of the film lies so near the vacuum's that it may be a state of the vacuum. The bare film that its change counts from lies on another cut of the crystal, so that change includes rearranging the film from one cut to the other.", "r²SCAN+rVV10": 86.1, "r²SCAN": 86.4, "PBEsol": 64.5, "LDA": -9.6, "one-shot HSE06": 114.0}, {"member": "monoclinic (P2₁/c), (011)", "r²SCAN+rVV10": 97.2, "r²SCAN": 95.9, "PBEsol": 71.1, "LDA": -3.7, "one-shot HSE06": 121.1}, {"member": "monoclinic (P2₁/c), (110)", "note": "Some of its molecules are on no cation, and its levels depend on how those are turned, so they aren't compared.", "r²SCAN+rVV10": 103.1, "r²SCAN": 93.3, "PBEsol": 63.1, "LDA": 5.4, "one-shot HSE06": 102.1}, {"member": "polar orthorhombic (Pca2₁), (011)", "note": "A film that we count as having left this phase is 0.04 J/m² lower in r²SCAN+rVV10. Its faces have over 11 μC/cm² of uncancelled charge. The bare film that its change counts from is only metastable, 0.35 J/m² over one that has left the phase, in r²SCAN+rVV10. Some of its molecules are on no cation, and its levels depend on how those are turned, so they aren't compared.", "r²SCAN+rVV10": 204.8, "r²SCAN": 208.6, "PBEsol": 173.3, "LDA": 94.2, "one-shot HSE06": 230.2}, {"member": "polar orthorhombic (Pca2₁), (101)", "note": "A film that we count as having left this phase is 0.15 J/m² lower in r²SCAN+rVV10. Its faces have over 11 μC/cm² of uncancelled charge. Any faces with which it leaves its phase are passed over, so its faces needn't be those that it has at other thicknesses. The bare film that its change counts from is only metastable, 0.21 J/m² over one that has left the phase, in r²SCAN+rVV10. Some of its molecules are on no cation, and its levels depend on how those are turned, so they aren't compared.", "r²SCAN+rVV10": 226.2, "r²SCAN": 230.0, "PBEsol": 201.0, "LDA": 123.3, "one-shot HSE06": 253.1}, {"member": "polar orthorhombic (Pca2₁), (110)", "note": "Some of its molecules are on no cation, and its levels depend on how those are turned, so they aren't compared.", "r²SCAN+rVV10": 130.2, "r²SCAN": 136.6, "PBEsol": 109.6, "LDA": 34.9, "one-shot HSE06": 158.4}, {"member": "tetragonal (P4₂/nmc), (100)", "note": "The bare film that its change counts from is only metastable, 0.30 J/m² over one that has left the phase, in r²SCAN+rVV10. Some of its molecules are on no cation, and its levels depend on how those are turned, so they aren't compared.", "r²SCAN+rVV10": 195.7, "r²SCAN": 200.4, "PBEsol": 170.5, "LDA": 92.6, "one-shot HSE06": 226.3}, {"member": "tetragonal (P4₂/nmc), (112)", "note": "A film that we count as having left this phase is 0.33 J/m² lower in r²SCAN+rVV10. Any faces with which it leaves its phase are passed over, so its faces needn't be those that it has at other thicknesses. Some of its molecules are on no cation, and its levels depend on how those are turned, so they aren't compared.", "r²SCAN+rVV10": 235.1, "r²SCAN": 239.2, "PBEsol": 208.9, "LDA": 134.4, "one-shot HSE06": 260.5}], "agreement": {"margin": 3.0, "all methods": {"on_each_member's_sign": {"agree": 6, "disagree": 2}, "on_each_pair's_order": {"agree": 25, "disagree": 2, "too_close_to_tell": 1}}, "r²SCAN against r²SCAN+rVV10": {"on_each_member's_sign": {"agree": 8, "disagree": 0}, "on_each_pair's_order": {"agree": 27, "disagree": 0, "too_close_to_tell": 1}, "mean_difference": 1.5, "mean_absolute_difference_as_percent_of_the_mean_size": 2.7, "mean_absolute_difference_in_changes_between_members_as_percent_of_their_mean_size": 7.5}, "PBEsol against r²SCAN+rVV10": {"on_each_member's_sign": {"agree": 8, "disagree": 0}, "on_each_pair's_order": {"agree": 25, "disagree": 1, "too_close_to_tell": 2}, "mean_difference": -27.0, "mean_absolute_difference_as_percent_of_the_mean_size": 16.9, "mean_absolute_difference_in_changes_between_members_as_percent_of_their_mean_size": 9.2}, "LDA against r²SCAN+rVV10": {"on_each_member's_sign": {"agree": 6, "disagree": 2}, "on_each_pair's_order": {"agree": 27, "disagree": 0, "too_close_to_tell": 1}, "mean_difference": -101.0, "mean_absolute_difference_as_percent_of_the_mean_size": 63.1, "mean_absolute_difference_in_changes_between_members_as_percent_of_their_mean_size": 7.8}, "one-shot HSE06 against r²SCAN+rVV10": {"on_each_member's_sign": {"agree": 8, "disagree": 0}, "on_each_pair's_order": {"agree": 26, "disagree": 2}, "mean_difference": 23.4, "mean_absolute_difference_as_percent_of_the_mean_size": 14.8, "mean_absolute_difference_in_changes_between_members_as_percent_of_their_mean_size": 12.2}}}, {"quantity": "the film's gap, in eV", "methods_and_checks": ["Single points, in VASP unless another code is named, on r²SCAN+rVV10 structures that the learned potential PET-MAD searched, at 0 K with static nuclei. One-shot HSE06 is HSE06's energy and levels on r²SCAN+rVV10's orbitals, without self-consistency. The crystals' ionisation energies in HSE06, one-shot or self-consistent, against 9 from photoemission on oxides and GaN: 7% off on average (our mark is 10%), and 3 are too large in size; the changes between them are 71% off (mark 50%), and 24 of 27 go the right way. This missed our marks. A search with twice the effort, from another seed, found a lower form, by over 0.02 J/m², in 3 of 34 films with an ending or moved ions that keep their phase. The largest gain was 0.09 J/m², or 8% of their mean surface energy. The records give the forms so found, but a film with no such start may have missed as much. With hydrogen on the faces, the levels depend on which of several nearly tied arrangements is lowest. In 33 of our first 94 watered films with several forms, those within 0.1 eV of each other differed by over 0.5 eV in the vacuum's step, and by up to 1.9 eV, or 30% of an ionisation energy. One-shot gaps are wider than self-consistent ones by 10% in TiO2, 32% in CeO2, and within 5% of them in our other compounds that had both."], "members": [{"member": "monoclinic (P2₁/c), (-101)", "note": "The first empty level of the film lies so near the vacuum's that it may be a state of the vacuum. The bare film that its change counts from lies on another cut of the crystal, so that change includes rearranging the film from one cut to the other.", "r²SCAN+rVV10": 3.68, "one-shot HSE06": 4.35}, {"member": "monoclinic (P2₁/c), (011)", "r²SCAN+rVV10": 3.51, "one-shot HSE06": 4.17}, {"member": "monoclinic (P2₁/c), (110)", "note": "Some of its molecules are on no cation, and its levels depend on how those are turned, so they aren't compared."}, {"member": "polar orthorhombic (Pca2₁), (011)", "note": "A film that we count as having left this phase is 0.04 J/m² lower in r²SCAN+rVV10. Its faces have over 11 μC/cm² of uncancelled charge. The bare film that its change counts from is only metastable, 0.35 J/m² over one that has left the phase, in r²SCAN+rVV10. Some of its molecules are on no cation, and its levels depend on how those are turned, so they aren't compared."}, {"member": "polar orthorhombic (Pca2₁), (101)", "note": "A film that we count as having left this phase is 0.15 J/m² lower in r²SCAN+rVV10. Its faces have over 11 μC/cm² of uncancelled charge. Any faces with which it leaves its phase are passed over, so its faces needn't be those that it has at other thicknesses. The bare film that its change counts from is only metastable, 0.21 J/m² over one that has left the phase, in r²SCAN+rVV10. Some of its molecules are on no cation, and its levels depend on how those are turned, so they aren't compared."}, {"member": "polar orthorhombic (Pca2₁), (110)", "note": "Some of its molecules are on no cation, and its levels depend on how those are turned, so they aren't compared."}, {"member": "tetragonal (P4₂/nmc), (100)", "note": "The bare film that its change counts from is only metastable, 0.30 J/m² over one that has left the phase, in r²SCAN+rVV10. Some of its molecules are on no cation, and its levels depend on how those are turned, so they aren't compared."}, {"member": "tetragonal (P4₂/nmc), (112)", "note": "A film that we count as having left this phase is 0.33 J/m² lower in r²SCAN+rVV10. Any faces with which it leaves its phase are passed over, so its faces needn't be those that it has at other thicknesses. Some of its molecules are on no cation, and its levels depend on how those are turned, so they aren't compared."}], "agreement": {"margin": 0.05, "one-shot HSE06 against r²SCAN+rVV10": {"on_each_member's_sign": {"agree": 2, "disagree": 0}, "on_each_pair's_order": {"agree": 1, "disagree": 0}, "mean_difference": 0.665, "mean_absolute_difference_as_percent_of_the_mean_size": 18.5, "mean_absolute_difference_in_changes_between_members_as_percent_of_their_mean_size": 5.9}}}, {"quantity": "the crystal's ionisation energy through the film's faces, as their mean, in eV", "methods_and_checks": ["Single points, in VASP unless another code is named, on r²SCAN+rVV10 structures that the learned potential PET-MAD searched, at 0 K with static nuclei. One-shot HSE06 is HSE06's energy and levels on r²SCAN+rVV10's orbitals, without self-consistency. The crystals' ionisation energies in HSE06, one-shot or self-consistent, against 9 from photoemission on oxides and GaN: 7% off on average (our mark is 10%), and 3 are too large in size; the changes between them are 71% off (mark 50%), and 24 of 27 go the right way. This missed our marks. A search with twice the effort, from another seed, found a lower form, by over 0.02 J/m², in 3 of 34 films with an ending or moved ions that keep their phase. The largest gain was 0.09 J/m², or 8% of their mean surface energy. The records give the forms so found, but a film with no such start may have missed as much. With hydrogen on the faces, the levels depend on which of several nearly tied arrangements is lowest. In 33 of our first 94 watered films with several forms, those within 0.1 eV of each other differed by over 0.5 eV in the vacuum's step, and by up to 1.9 eV, or 30% of an ionisation energy. One-shot gaps are wider than self-consistent ones by 10% in TiO2, 32% in CeO2, and within 5% of them in our other compounds that had both."], "members": [{"member": "monoclinic (P2₁/c), (-101)", "note": "The first empty level of the film lies so near the vacuum's that it may be a state of the vacuum. The bare film that its change counts from lies on another cut of the crystal, so that change includes rearranging the film from one cut to the other.", "r²SCAN+rVV10": 4.25, "one-shot HSE06": 4.99}, {"member": "monoclinic (P2₁/c), (011)", "r²SCAN+rVV10": 4.42, "one-shot HSE06": 5.15}, {"member": "monoclinic (P2₁/c), (110)", "note": "Some of its molecules are on no cation, and its levels depend on how those are turned, so they aren't compared."}, {"member": "polar orthorhombic (Pca2₁), (011)", "note": "A film that we count as having left this phase is 0.04 J/m² lower in r²SCAN+rVV10. Its faces have over 11 μC/cm² of uncancelled charge. The bare film that its change counts from is only metastable, 0.35 J/m² over one that has left the phase, in r²SCAN+rVV10. Some of its molecules are on no cation, and its levels depend on how those are turned, so they aren't compared."}, {"member": "polar orthorhombic (Pca2₁), (101)", "note": "A film that we count as having left this phase is 0.15 J/m² lower in r²SCAN+rVV10. Its faces have over 11 μC/cm² of uncancelled charge. Any faces with which it leaves its phase are passed over, so its faces needn't be those that it has at other thicknesses. The bare film that its change counts from is only metastable, 0.21 J/m² over one that has left the phase, in r²SCAN+rVV10. Some of its molecules are on no cation, and its levels depend on how those are turned, so they aren't compared."}, {"member": "polar orthorhombic (Pca2₁), (110)", "note": "Some of its molecules are on no cation, and its levels depend on how those are turned, so they aren't compared."}, {"member": "tetragonal (P4₂/nmc), (100)", "note": "The bare film that its change counts from is only metastable, 0.30 J/m² over one that has left the phase, in r²SCAN+rVV10. Some of its molecules are on no cation, and its levels depend on how those are turned, so they aren't compared."}, {"member": "tetragonal (P4₂/nmc), (112)", "note": "A film that we count as having left this phase is 0.33 J/m² lower in r²SCAN+rVV10. Any faces with which it leaves its phase are passed over, so its faces needn't be those that it has at other thicknesses. Some of its molecules are on no cation, and its levels depend on how those are turned, so they aren't compared."}], "agreement": {"margin": 0.05, "one-shot HSE06 against r²SCAN+rVV10": {"on_each_member's_sign": {"agree": 2, "disagree": 0}, "on_each_pair's_order": {"agree": 1, "disagree": 0}, "mean_difference": 0.735, "mean_absolute_difference_as_percent_of_the_mean_size": 17.0, "mean_absolute_difference_in_changes_between_members_as_percent_of_their_mean_size": 5.9}}}, {"quantity": "the energy of the change from the bare film, against free NH3 at 0 K, in eV for each (NH3 taken up)", "methods_and_checks": ["Single points, in VASP unless another code is named, on r²SCAN+rVV10 structures that the learned potential PET-MAD searched, at 0 K with static nuclei. One-shot HSE06 is HSE06's energy and levels on r²SCAN+rVV10's orbitals, without self-consistency. r²SCAN+rVV10's adsorption energies of water, with no vibrations, against 10 heats measured on oxides' powders: 39% off on average (our mark is 25%), and 10 are too large in size; the changes between them are 59% off (mark 50%), and 26 of 33 go the right way. This missed our marks. r²SCAN+rVV10's adsorption energies of water and ammonia, with no vibrations, against 6 from thermal desorption off single faces of TiO2 and MgO: 24% off on average (our mark is 25%), and 5 are too large in size; the changes between them are 40% off (mark 50%), and 6 of 6 go the right way. This met our marks. r²SCAN+rVV10's surface energies with water, against 7 measured on powders: 62% off on average (our mark is 25%), and 0 are too large in size; the changes between them are 92% off (mark 50%), and 13 of 17 go the right way. This missed our marks. A search with twice the effort, from another seed, found a lower form, by over 0.02 J/m², in 3 of 34 films with an ending or moved ions that keep their phase. The largest gain was 0.09 J/m², or 8% of their mean surface energy. The records give the forms so found, but a film with no such start may have missed as much."], "members": [{"member": "monoclinic (P2₁/c), (-101)", "note": "The first empty level of the film lies so near the vacuum's that it may be a state of the vacuum. The bare film that its change counts from lies on another cut of the crystal, so that change includes rearranging the film from one cut to the other.", "r²SCAN+rVV10": -1.029, "r²SCAN": -0.883, "PBEsol": -0.85, "LDA": -1.176, "one-shot HSE06": -0.727}, {"member": "monoclinic (P2₁/c), (011)", "r²SCAN+rVV10": -1.218, "r²SCAN": -1.047, "PBEsol": -1.03, "LDA": -1.384, "one-shot HSE06": -0.887}, {"member": "monoclinic (P2₁/c), (110)", "note": "Some of its molecules are on no cation, and its levels depend on how those are turned, so they aren't compared.", "r²SCAN+rVV10": -1.16, "r²SCAN": -1.004, "PBEsol": -0.985, "LDA": -1.289, "one-shot HSE06": -0.875}, {"member": "polar orthorhombic (Pca2₁), (011)", "note": "A film that we count as having left this phase is 0.04 J/m² lower in r²SCAN+rVV10. Its faces have over 11 μC/cm² of uncancelled charge. The bare film that its change counts from is only metastable, 0.35 J/m² over one that has left the phase, in r²SCAN+rVV10. Some of its molecules are on no cation, and its levels depend on how those are turned, so they aren't compared.", "r²SCAN+rVV10": -1.144, "r²SCAN": -0.975, "PBEsol": -0.973, "LDA": -1.329, "one-shot HSE06": -0.838}, {"member": "polar orthorhombic (Pca2₁), (101)", "note": "A film that we count as having left this phase is 0.15 J/m² lower in r²SCAN+rVV10. Its faces have over 11 μC/cm² of uncancelled charge. Any faces with which it leaves its phase are passed over, so its faces needn't be those that it has at other thicknesses. The bare film that its change counts from is only metastable, 0.21 J/m² over one that has left the phase, in r²SCAN+rVV10. Some of its molecules are on no cation, and its levels depend on how those are turned, so they aren't compared.", "r²SCAN+rVV10": -1.19, "r²SCAN": -1.026, "PBEsol": -1.014, "LDA": -1.361, "one-shot HSE06": -0.882}, {"member": "polar orthorhombic (Pca2₁), (110)", "note": "Some of its molecules are on no cation, and its levels depend on how those are turned, so they aren't compared.", "r²SCAN+rVV10": -1.261, "r²SCAN": -1.103, "PBEsol": -1.075, "LDA": -1.39, "one-shot HSE06": -0.975}, {"member": "tetragonal (P4₂/nmc), (100)", "note": "The bare film that its change counts from is only metastable, 0.30 J/m² over one that has left the phase, in r²SCAN+rVV10. Some of its molecules are on no cation, and its levels depend on how those are turned, so they aren't compared.", "r²SCAN+rVV10": -1.197, "r²SCAN": -1.039, "PBEsol": -1.026, "LDA": -1.392, "one-shot HSE06": -0.923}], "agreement": {"margin": 0.03, "all methods": {"on_each_member's_sign": {"agree": 7, "disagree": 0}, "on_each_pair's_order": {"agree": 12, "disagree": 1, "too_close_to_tell": 8}}, "r²SCAN against r²SCAN+rVV10": {"on_each_member's_sign": {"agree": 7, "disagree": 0}, "on_each_pair's_order": {"agree": 16, "disagree": 0, "too_close_to_tell": 5}, "mean_difference": 0.16, "mean_absolute_difference_as_percent_of_the_mean_size": 13.7, "mean_absolute_difference_in_changes_between_members_as_percent_of_their_mean_size": 12.1}, "PBEsol against r²SCAN+rVV10": {"on_each_member's_sign": {"agree": 7, "disagree": 0}, "on_each_pair's_order": {"agree": 16, "disagree": 0, "too_close_to_tell": 5}, "mean_difference": 0.178, "mean_absolute_difference_as_percent_of_the_mean_size": 15.2, "mean_absolute_difference_in_changes_between_members_as_percent_of_their_mean_size": 9.6}, "LDA against r²SCAN+rVV10": {"on_each_member's_sign": {"agree": 7, "disagree": 0}, "on_each_pair's_order": {"agree": 13, "disagree": 0, "too_close_to_tell": 8}, "mean_difference": -0.16, "mean_absolute_difference_as_percent_of_the_mean_size": 13.7, "mean_absolute_difference_in_changes_between_members_as_percent_of_their_mean_size": 37.9}, "one-shot HSE06 against r²SCAN+rVV10": {"on_each_member's_sign": {"agree": 7, "disagree": 0}, "on_each_pair's_order": {"agree": 15, "disagree": 0, "too_close_to_tell": 6}, "mean_difference": 0.299, "mean_absolute_difference_as_percent_of_the_mean_size": 25.5, "mean_absolute_difference_in_changes_between_members_as_percent_of_their_mean_size": 26.9}}}, {"quantity": "the mean surface stress, in N/m", "methods_and_checks": ["Single points, in VASP unless another code is named, on r²SCAN+rVV10 structures that the learned potential PET-MAD searched, at 0 K with static nuclei. One-shot HSE06 is HSE06's energy and levels on r²SCAN+rVV10's orbitals, without self-consistency. It hasn't been checked against measurements. A search with twice the effort, from another seed, found a lower form, by over 0.02 J/m², in 3 of 34 films with an ending or moved ions that keep their phase. The largest gain was 0.09 J/m², or 8% of their mean surface energy. The records give the forms so found, but a film with no such start may have missed as much."], "members": [{"member": "monoclinic (P2₁/c), (-101)", "note": "The first empty level of the film lies so near the vacuum's that it may be a state of the vacuum. The bare film that its change counts from lies on another cut of the crystal, so that change includes rearranging the film from one cut to the other.", "r²SCAN+rVV10": 0.36}, {"member": "monoclinic (P2₁/c), (011)", "r²SCAN+rVV10": -0.04}, {"member": "monoclinic (P2₁/c), (110)", "note": "Some of its molecules are on no cation, and its levels depend on how those are turned, so they aren't compared.", "r²SCAN+rVV10": -0.01}, {"member": "polar orthorhombic (Pca2₁), (011)", "note": "A film that we count as having left this phase is 0.04 J/m² lower in r²SCAN+rVV10. Its faces have over 11 μC/cm² of uncancelled charge. The bare film that its change counts from is only metastable, 0.35 J/m² over one that has left the phase, in r²SCAN+rVV10. Some of its molecules are on no cation, and its levels depend on how those are turned, so they aren't compared."}, {"member": "polar orthorhombic (Pca2₁), (101)", "note": "A film that we count as having left this phase is 0.15 J/m² lower in r²SCAN+rVV10. Its faces have over 11 μC/cm² of uncancelled charge. Any faces with which it leaves its phase are passed over, so its faces needn't be those that it has at other thicknesses. The bare film that its change counts from is only metastable, 0.21 J/m² over one that has left the phase, in r²SCAN+rVV10. Some of its molecules are on no cation, and its levels depend on how those are turned, so they aren't compared."}, {"member": "polar orthorhombic (Pca2₁), (110)", "note": "Some of its molecules are on no cation, and its levels depend on how those are turned, so they aren't compared.", "r²SCAN+rVV10": -0.7}, {"member": "tetragonal (P4₂/nmc), (100)", "note": "The bare film that its change counts from is only metastable, 0.30 J/m² over one that has left the phase, in r²SCAN+rVV10. Some of its molecules are on no cation, and its levels depend on how those are turned, so they aren't compared.", "r²SCAN+rVV10": 1.7}, {"member": "tetragonal (P4₂/nmc), (112)", "note": "A film that we count as having left this phase is 0.33 J/m² lower in r²SCAN+rVV10. Any faces with which it leaves its phase are passed over, so its faces needn't be those that it has at other thicknesses. Some of its molecules are on no cation, and its levels depend on how those are turned, so they aren't compared.", "r²SCAN+rVV10": -0.63}]}, {"quantity": "the polar shift in the film's middle, as a percentage of the crystal's", "methods_and_checks": ["Single points, in VASP unless another code is named, on r²SCAN+rVV10 structures that the learned potential PET-MAD searched, at 0 K with static nuclei. One-shot HSE06 is HSE06's energy and levels on r²SCAN+rVV10's orbitals, without self-consistency. It hasn't been checked against measurements. A search with twice the effort, from another seed, found a lower form, by over 0.02 J/m², in 3 of 34 films with an ending or moved ions that keep their phase. The largest gain was 0.09 J/m², or 8% of their mean surface energy. The records give the forms so found, but a film with no such start may have missed as much. With hydrogen on the faces, the levels depend on which of several nearly tied arrangements is lowest. In 33 of our first 94 watered films with several forms, those within 0.1 eV of each other differed by over 0.5 eV in the vacuum's step, and by up to 1.9 eV, or 30% of an ionisation energy."], "members": [{"member": "polar orthorhombic (Pca2₁), (011)", "note": "A film that we count as having left this phase is 0.04 J/m² lower in r²SCAN+rVV10. Its faces have over 11 μC/cm² of uncancelled charge. The bare film that its change counts from is only metastable, 0.35 J/m² over one that has left the phase, in r²SCAN+rVV10. Some of its molecules are on no cation, and its levels depend on how those are turned, so they aren't compared.", "r²SCAN+rVV10": 63.0}, {"member": "polar orthorhombic (Pca2₁), (101)", "note": "A film that we count as having left this phase is 0.15 J/m² lower in r²SCAN+rVV10. Its faces have over 11 μC/cm² of uncancelled charge. Any faces with which it leaves its phase are passed over, so its faces needn't be those that it has at other thicknesses. The bare film that its change counts from is only metastable, 0.21 J/m² over one that has left the phase, in r²SCAN+rVV10. Some of its molecules are on no cation, and its levels depend on how those are turned, so they aren't compared.", "r²SCAN+rVV10": 57.0}, {"member": "polar orthorhombic (Pca2₁), (110)", "note": "Some of its molecules are on no cation, and its levels depend on how those are turned, so they aren't compared.", "r²SCAN+rVV10": 96.0}]}]}